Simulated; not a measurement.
{"formula": "Ti2FeRh2CuAl2", "space_group": "P-4m2", "property": "magnetic moments under pressure", "method": {"name": "r²SCAN, from cells of slightly less and more volume with the shape and atoms relaxed, at 0 K", "program": "dft", "known_error": "In our tests of r²SCAN on three strongly magnetic metals, the net moment's fall with pressure was within 12% of the measured one in two of them, but three times too small in YFe₂, and in 29 crystals whose d ln m/d ln V was 1 or more, another meta-GGA found no magnetic order in half, and typically differed by a factor of two in the rest."}, "notes": ["The remaining notes are on the crystal's structure and ground state.", "r²SCAN puts the magnetic metals Cr, Fe and Co too low in energy beside many of their compounds, so one that has been made can seem unstable, most of all where that element is among its competing phases.", "r²SCAN can give a metal moments that are too large, or that the real one lacks, and can choose the wrong order."], "caution": "Some of these results are doubtful; see the notes after them.", "structure": {"cell": {"a": 4.24, "c": 6.038}, "sites": [["Ti", "2g", 0, 0.5, 0.2414], ["Fe", "1a", 0, 0, 0], ["Rh", "1b", 0.5, 0.5, 0], ["Rh", "1d", 0, 0, 0.5], ["Cu", "1c", 0.5, 0.5, 0.5], ["Al", "2g", 0, 0.5, 0.7509]], "relaxed_in": "r²SCAN", "starting_structure": "a calculated one from the Open Quantum Materials Database"}, "values": {"log_moment_slope_with_log_volume": 4.72, "hydrostatic_bulk_modulus_GPa": 168}, "ground_state": {"method": "r²SCAN", "program": "dft", "energy_above_hull_meV_per_atom": 12, "magnetic_order": "antiferromagnetic"}, "notes_on_the_results": {"notes": ["With 2% less and more volume (steps of 0.02 in ln V), and the shape and atoms relaxed, in the same magnetic order, the pressure changes by +3.51 and −3.22 GPa, which is a bulk modulus of 168 GPa. Each 1% of volume changes a by 0.31% and c by 0.38%.", "The integral of the spin density's size, which is 0.31 μB per atom, changes by −9.95% when squeezed and by +8.95% when stretched, so d ln m/d ln V is 4.72.", "Its elastic constants didn't settle whether the structure is mechanically stable, and these results are for it with its symmetry kept."]}, "run_times": {"this_property": ["r²SCAN relaxation in a fixed cell, 7 runs (16 atoms, 392 k-points, spin-polarised): from 41 s (2 steps) to 70 s (3 steps) on 16 vCPUs, summing to 6.2 min."]}}